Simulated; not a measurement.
{"formula": "CuAu6In3", "space_group": "R-3", "property": "electric field gradients and quadrupole couplings", "method": {"name": "r²SCAN", "program": "dft", "known_error": "These runs use's own PAW data, which differ from the ground state's."}, "notes": ["The gradients are for atoms at rest. Vzz is the tensor's principal value of largest size. A coupling is the size of eQVzz/h, for the isotope's tabulated quadrupole moment Q (Stone, IAEA, INDC(NDS)-0833, 2021). A site's number counts its element's sites in the structure's order.", "Spin–orbit coupling is left out, which can move the gradients at and beside Au and In. In our tests it moved some heavy elements' by next to nothing, and Bi's in Bi₂Se₃ by over half."], "caution": "Some of these results are doubtful; see the notes after them.", "structure": {"cell": {"a": 11.897, "c": 9.255}, "sites": [["Cu", "3a", 0, 0, 0], ["Cu", "3b", 0, 0, 0.5], ["Au", "18f", 0.0501, 0.228, 0.0871], ["Au", "18f", 0.0602, 0.2337, 0.4162], ["In", "18f", 0.0544, 0.2217, 0.7425]], "relaxed_in": "r²SCAN", "starting_structure": "a calculated one from the Alexandria database"}, "values": {"sites": {"Cu1": {"Vzz_1e21_V_per_m2": 4.14, "asymmetry": 0.0, "isotope": "63Cu", "quadrupole_coupling_size_MHz": 22.0, "highest_NQR_line_MHz": 11.0}, "Cu2": {"Vzz_1e21_V_per_m2": 4.37, "asymmetry": 0.0, "isotope": "63Cu", "quadrupole_coupling_size_MHz": 23.3, "highest_NQR_line_MHz": 11.6}, "Au1": {"Vzz_1e21_V_per_m2": 9.78, "asymmetry": 0.88, "Vzz_axis": "at 77° to its shortest bond (to Cu)", "isotope": "197Au", "quadrupole_coupling_size_MHz": 129, "highest_NQR_line_MHz": 72.6}, "Au2": {"Vzz_1e21_V_per_m2": 9.34, "asymmetry": 0.46, "Vzz_axis": "at 73° to its shortest bond (to Cu)", "isotope": "197Au", "quadrupole_coupling_size_MHz": 124, "highest_NQR_line_MHz": 63.9}, "In": {"Vzz_1e21_V_per_m2": -7.18, "asymmetry": 0.12, "isotope": "115In", "quadrupole_coupling_size_MHz": 134, "highest_NQR_line_MHz": 22.3}}}, "ground_state": {"method": "r²SCAN", "program": "dft", "energy_above_hull_meV_per_atom": 33, "magnetic_order": "none"}, "notes_on_the_results": {"notes": ["By Löwdin's projections in the DFT code, Au1's d orbitals hold 9.70 electrons, and dxy + dx²−y² − (dxz + dyz)/2 − dz² is 0.00, with z along the axis of Vzz; Au2's d orbitals hold 9.71 electrons, and dxy + dx²−y² − (dxz + dyz)/2 − dz² is 0.00, with z along the axis of Vzz. These counts move charge from anions to cations, so they compare only between sites with like neighbours, and to about 0.03 electron. A positive imbalance makes Vzz more positive, but uneven p orbitals, which aren't counted, often outweigh it.", "The gradient at Au1 and Au2 is less sure than the known error says. Those of linear gold(I) were 11 to 38% too small, and those of square-planar gold(III) up to 1.9 mm/s off, most of all where the measured one is near zero.", "At Cu1, Cu2 and In, a coarser mesh of k-points may change the gradient by up to a quarter, or by 0.04 × 10²¹ V/m² where it is small.", "Where the asymmetry is near 1, Vzz's sign and axis say little."]}, "run_times": {"this_property": ["r²SCAN single point with electric field gradients (20 atoms, 640 k-points): 71 s on 16 vCPUs (Intel Xeon).", "r²SCAN single point with electric field gradients on a coarser k-mesh as a check (20 atoms, 275 k-points): 3.4 min on 4 vCPUs (Intel Xeon).", "r²SCAN single point (20 atoms, 275 k-points): 1.7 min on 16 vCPUs (Intel Xeon).", "Together these used 60 vCPU-minutes."]}}